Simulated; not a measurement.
{"formula": "Sn2Ta2O7", "space_group": "Fd-3m", "property": "the band gap in LAK, TASK, mTASK or HLE17, semilocal stand-ins for a hybrid", "method": {"name": "a meta-GGA made for gaps, starting from the crystal as relaxed in r²SCAN", "program": "VASP 6.6.1", "settings": {"functional": "HLE17"}, "run_in": "HLE17", "in_general": "Each meta-GGA is self-consistent on the ground state's structure and magnetic order, without spin–orbit coupling. Against measured gaps, our mean signed errors for s–p semiconductors and for insulators over 4.5 eV were: TASK +0.1 and −0.5 eV, mTASK +0.4 and +0.5, LAK −0.2 and −2.4, HLE17 −0.3 and −1.7, and r²SCAN −0.6 and −2.5. All were low for oxides with empty d shells, and TASK averaged −0.7 in oxides and fluorides. VASP gives the levels, and our own scripts find the band edges. Any check in GPAW calls Libxc through a wrapper of our own for LAK and HLE17, and makes some of its PAW files afresh.", "caveats": ["HLE17's authors scaled its exchange and correlation empirically, partly to match semiconductors' measured band gaps, and this crystal may have been among those used."]}, "values": {"band_gap_in_HLE17_in_eV": 1.26, "excess_of_the_least_direct_gap_over_the_band_gap_in_HLE17_in_eV": 0.16}, "structure": {"origin_choice": 2, "cell": {"a": 10.629}, "sites": [["Sn", "16c", 0, 0, 0], ["Ta", "16d", 0.5, 0.5, 0.5], ["O", "8a", 0.125, 0.125, 0.125], ["O", "48f", 0.4377, 0.125, 0.125]], "relaxed_in": "r²SCAN", "starting_structure": "a calculated one from the Materials Project"}, "notes_on_the_results": {"notes": ["Band gap in HLE17, by VASP, on the structure that r²SCAN gave: 1.26 eV, indirect, from L to Γ. The least direct gap is 1.42 eV, at Γ.", "Band gap in r²SCAN itself, by our DFT code in the ground state: 1.65 eV, indirect, from L to Γ."]}, "run_times": {"this_calculation": ["VASP, HLE17 ground state and band-edge search (22 atoms, 3×3×3 k-mesh): 4.5 min on 16 vCPUs (Intel Xeon)."]}}